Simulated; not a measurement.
{"formula": "SnS", "space_group": "P2_12_12_1", "property": "surface energy and band edges", "of": {"face": "(0 1 0)", "termination": "half a plane of Sn, with Sn at 0.38 Å beneath it as cut"}, "method": {"name": "r²SCAN+rVV10 on a slab, with HSE06 for the band edges that are marked so", "program": "dft", "known_error": "In our tests on ten faces, ionisation energies were on average 0.4 eV off in HSE06 and 0.8 in r²SCAN, and up to 1.1 and 1.7 too low (MgO), and seven faces' affinities 0.3 and 0.4 eV off on average, and up to 0.9 and 1.2; the surface energy is untested."}, "notes": ["The band edges are the crystal's own, and leave out the face's states in the gap.", "The cut leaves half of one plane on each side, and a face that ends in a whole plane can have very different values.", "The slab is bare and stoichiometric. A learned potential (PET-OMat) chose its cut and starting positions, from which r²SCAN+rVV10 relaxed it, with its middle held. A reconstruction may have been missed.", "The values leave out spin–orbit coupling.", "The remaining notes are on the crystal's structure and ground state.", "The gap in r²SCAN+rVV10 is typically 20 to 30% too narrow, by our tests."], "values": {"surface_energy_J_per_m2": 0.37, "ionisation_energy_eV": 5.12, "electron_affinity_eV": 3.63, "ionisation_energy_hse06_eV": 5.24, "electron_affinity_hse06_eV": 3.47, "gap_at_face_eV": 1.21, "filled_surface_states_above_valence_top_eV": 0.16, "empty_surface_states_below_conduction_bottom_eV": 0.11, "tensile_surface_stress_averaged_over_directions_N_per_m": 0.0, "outer_atoms_move_out_from_slab_middle_A": {"Sn": -0.13}}, "measured": ["Measured on SnS (Pnma): electron affinity 3.65 eV (single crystal, 300 K, XPS and IPES).", "Measured on SnS (Pnma): ionisation energy 4.71 eV (single crystal, 300 K, XPS)."], "structure": {"cell": {"a": 5.95, "b": 6.033, "c": 11.292}, "sites": [["Sn", "4a", 0.2139, 0.0031, 0.0282], ["Sn", "4a", 0.2376, 0.4336, 0.7246], ["S", "4a", 0.146, 0.405, 0.9539], ["S", "4a", 0.163, 0.1452, 0.2512]], "relaxed_in": "r²SCAN+rVV10", "starting_structure": "a calculated one from the Alexandria database", "slab": {"atoms": 48, "thickness_A": 18.1, "surface_cell": {"a": 5.95, "b": 11.29, "gamma": 90.0}}}, "ground_state": {"method": "r²SCAN+rVV10", "program": "dft", "energy_above_hull_meV_per_atom": 24, "magnetic_order": "none"}, "notes_on_the_results": {"notes": ["Relaxing forms new Sn–S bonds of 2.70 Å in place of severed ones.", "The cut breaks 3.0 Sn–S (2.63 Å) bonds per nm², besides 6.0 Sn–S (3.28 to 3.33 Å) contacts, for the two new faces together.", "The remaining notes are on the crystal's structure and ground state.", "The crystal lies 24 meV per atom above another structure of this formula, a measured one (COD 8104281) in space group Pnma."]}, "run_times": {"this_property": ["The learned potential PET-OMat, first guess at the structure, which DFT may not use (16 atoms): 12 s on 4 vCPUs (Intel Xeon).", "The learned potential PET-OMat, screening and relaxations of candidate slabs, 3 runs (at most 128 atoms): from 73 s (1 face) to 8.7 min (12 faces) on 16 vCPUs (AMD EPYC), summing to 11 min.", "r²SCAN+rVV10 relaxation in a fixed cell, 7 runs (cell with vacuum): from 16 s (16 atoms, 9 k-points, 6 steps) to 2.3 min (48 atoms, 6 k-points, 5 steps) on 16 vCPUs (Intel Xeon), summing to 7.2 min.", "r²SCAN+rVV10 single point, 9 runs (cell with vacuum): from 13 s (16 atoms, 16 k-points) to 38 s (48 atoms, 8 k-points) on 16 vCPUs (Intel Xeon), summing to 4.3 min.", "r²SCAN+rVV10 single point, 5 runs: from 18 s (16 atoms, 6 k-points, cell with vacuum) to 43 s (32 atoms, 4 k-points, cell with vacuum) on 4 vCPUs (Intel Xeon), summing to 2.0 min.", "r²SCAN+rVV10 single point with band energies, 3 runs (cell with vacuum): from 83 s (32 atoms, 16 k-points, bands at 29 k-points) to 2.9 min (48 atoms, 8 k-points, bands at 14 k-points) on 16 vCPUs (Intel Xeon), summing to 5.8 min.", "r²SCAN+rVV10 single point with band energies, 2 runs (16 atoms, bands at 1 k-point): 15 s (18 k-points) and 25 s (75 k-points) on 4 vCPUs (Intel Xeon).", "HSE06 single point with band energies (16 atoms, 75 k-points, bands at 6 k-points): 40 s on 32 vCPUs (Intel Xeon).", "HSE06 single point, 3 runs (cell with vacuum): from 34 s (16 atoms, 6 k-points) to 2.1 min (32 atoms, 6 k-points) on 16 vCPUs (Intel Xeon), summing to 3.5 min.", "Together these used 9.1 vCPU-hours.", "These runs were for 4 cuts of its faces together."]}}